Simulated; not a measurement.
{"formula": "Ag2FeSnS4", "space_group": "I-42m", "property": "shifts of the vibrations at Γ with pressure", "method": {"name": "harmonic modes at Γ, from force constants by displacements in r²SCAN, in cells with 2% less and more volume, with the shape and atoms relaxed, in the same magnetic order", "program": "The DFT code, with our own scripts for the modes and their slopes", "known_error": "We haven't tested a magnet's slopes against measurement, but in 14 insulators without moments, half of 62 measured slopes, all under 10 cm⁻¹ per GPa, were met within 0.4."}, "notes": ["A Grüneisen parameter is −d ln ν/d ln V, and a slope is that times the frequency over the bulk modulus, both at zero pressure and 0 K.", "In our tests, two codes' Grüneisen parameters differed by up to 0.15 for lines above 170 cm⁻¹, and mostly by up to 0.4 for those from 90 to 150, and none under 90 was compared. For a line near 90 cm⁻¹ that pressure softens fast, they were −5.9 and −4.4.", "Polar modes are taken at their transverse frequencies.", "The magnetic order lowers the symmetry, and so splits some lines. Their means are given.", "The values leave out spin–orbit coupling.", "The remaining notes are on the crystal's structure and ground state.", "r²SCAN can choose the wrong magnetic order, or give one to a crystal that really has none."], "caution": "Some of these results are doubtful; see the notes after them.", "structure": {"cell": {"a": 5.542, "c": 11.906}, "sites": [["Ag", "4d", 0, 0.5, 0.25], ["Fe", "2a", 0, 0, 0], ["Sn", "2b", 0, 0, 0.5], ["S", "8i", 0.2407, 0.2407, 0.1139]], "relaxed_in": "r²SCAN", "starting_structure": "a calculated one from the Materials Project"}, "values": {"highest_mode_slope_cm-1_per_GPa": 5.8, "highest_mode_gruneisen_parameter": 1.11, "least_gruneisen_parameter_of_modes_from_50_cm-1": -1.2, "modes": [{"frequency_cm-1": 53, "symmetry": "E", "allowed_in": "Raman and infrared", "gruneisen_parameter": -1.0, "slope_cm-1_per_GPa": -0.9, "kinetic_energy_and_motion": "Ag 49%, Sn 26%"}, {"frequency_cm-1": 56, "symmetry": "B1", "allowed_in": "Raman", "gruneisen_parameter": 0.2, "slope_cm-1_per_GPa": 0.1, "kinetic_energy_and_motion": "Ag 91%"}, {"frequency_cm-1": 56, "symmetry": "E", "allowed_in": "Raman and infrared", "gruneisen_parameter": 0.4, "slope_cm-1_per_GPa": 0.3, "kinetic_energy_and_motion": "Ag 89%"}, {"frequency_cm-1": 85, "symmetry": "B2", "allowed_in": "Raman and infrared", "gruneisen_parameter": -1.2, "slope_cm-1_per_GPa": -1.7, "kinetic_energy_and_motion": "Sn 46%, Fe 32%, S 20%"}, {"frequency_cm-1": 135, "symmetry": "B2", "allowed_in": "Raman and infrared", "gruneisen_parameter": 2.3, "slope_cm-1_per_GPa": 5.1, "kinetic_energy_and_motion": "Ag 55%, Fe 21%, S 15%"}, {"frequency_cm-1": 159, "symmetry": "E", "allowed_in": "Raman and infrared", "gruneisen_parameter": 0.8, "slope_cm-1_per_GPa": 2.0, "kinetic_energy_and_motion": "Fe 41%, Sn 27%, S 21%"}, {"frequency_cm-1": 199, "symmetry": "E", "allowed_in": "Raman and infrared", "gruneisen_parameter": 1.83, "slope_cm-1_per_GPa": 5.9, "kinetic_energy_and_motion": "S 85%"}, {"frequency_cm-1": 232, "symmetry": "A2", "allowed_in": "neither Raman nor infrared", "gruneisen_parameter": 1.68, "slope_cm-1_per_GPa": 6.4, "kinetic_energy_and_motion": "S 100%"}, {"frequency_cm-1": 268, "symmetry": "B1", "allowed_in": "Raman", "gruneisen_parameter": 1.61, "slope_cm-1_per_GPa": 7.1, "kinetic_energy_and_motion": "S 91%"}, {"frequency_cm-1": 275, "symmetry": "A1", "allowed_in": "Raman", "gruneisen_parameter": 1.41, "slope_cm-1_per_GPa": 6.3, "kinetic_energy_and_motion": "S 100%; stretches Fe–S"}, {"frequency_cm-1": 284, "symmetry": "E", "allowed_in": "Raman and infrared", "gruneisen_parameter": 2.07, "slope_cm-1_per_GPa": 9.6, "kinetic_energy_and_motion": "S 71%, Fe 27%; stretches Fe–S"}, {"frequency_cm-1": 299, "symmetry": "A1", "allowed_in": "Raman", "gruneisen_parameter": 1.31, "slope_cm-1_per_GPa": 6.4, "kinetic_energy_and_motion": "S 100%"}, {"frequency_cm-1": 301, "symmetry": "B2", "allowed_in": "Raman and infrared", "gruneisen_parameter": 1.81, "slope_cm-1_per_GPa": 8.9, "kinetic_energy_and_motion": "S 64%, Fe 35%; stretches Fe–S"}, {"frequency_cm-1": 314, "symmetry": "E", "allowed_in": "Raman and infrared", "gruneisen_parameter": 1.25, "slope_cm-1_per_GPa": 6.4, "kinetic_energy_and_motion": "S 79%, Sn 19%; stretches Sn–S"}, {"frequency_cm-1": 317, "symmetry": "B2", "allowed_in": "Raman and infrared", "gruneisen_parameter": 1.11, "slope_cm-1_per_GPa": 5.8, "kinetic_energy_and_motion": "S 76%, Sn 22%; stretches Sn–S"}], "bulk_modulus_GPa": 61, "percent_change_of_axes_for_1_percent_of_volume": {"a": 0.35, "c": 0.3}}, "ground_state": {"method": "r²SCAN", "program": "dft", "energy_above_hull_meV_per_atom": 26, "magnetic_order": "antiferromagnetic"}, "notes_on_the_results": {"notes": ["Those differ slightly, which adds to the error of any difference between the runs, and can by itself fail a check.", "A separate calculation of its harmonic spectrum, by frozen waves, found no imaginary mode at its own wavevectors.", "The remaining notes are on the crystal's structure and ground state.", "Without a U, the gap in r²SCAN of a compound with moments on an open d shell can be several times too narrow."]}, "run_times": {"this_property": ["r²SCAN relaxation in a fixed cell, 7 runs (16 atoms, 120 k-points, spin-polarised): from 29 s (2 steps) to 63 s (5 steps) on 16 vCPUs (AMD EPYC), summing to 4.7 min.", "r²SCAN finite-difference Γ-point phonons with their ground state (16 atoms, 120 k-points, spin-polarised): 13 min on 16 vCPUs (AMD EPYC).", "r²SCAN finite-difference Γ-point phonons with their ground state, 3 runs (16 atoms, 480 k-points, spin-polarised): 2.2 to 2.7 h each on 16 vCPUs (AMD EPYC), summing to 7.4 h.", "Together these used 123 vCPU-hours."]}}